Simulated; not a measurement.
{"formula": "GeSe2", "space_group": "Fdd2", "property": "point defect", "of": {"defect": "Al on Ge's site", "site": ["Ge", "8a", 0, 0, 0]}, "method": {"name": "r²SCAN+rVV10 supercell at one k-point, searched from several starting structures in PBEsol, corrected for its size, and set against HSE06's band edges", "program": "VASP 6.6.1, with our DFT code for the band edges and the permittivity, and pydefect 0.10.1 for the correction", "known_error": "Twenty-four acceptors' levels were 0.26 eV from measured ones on average, and mostly too deep, and localised holes were up to 0.8 eV too deep; formation energies were 0.5 eV off for Schottky and Frenkel pairs, nearly all in halides, and a like calculation of neutral oxygen vacancies was 0.8 eV off."}, "notes": ["The remaining notes are on the crystal's structure and ground state.", "The gap in r²SCAN+rVV10 is typically 20 to 30% too narrow, by our tests."], "caution": "Some of these results are doubtful; see the notes after them.", "values": {"host_band_gap_eV": 2.48, "stable_charges": [0, -1], "further_charges_may_be_stable": true, "transition_levels": [{"charges": "0/-1", "above_valence_band_eV": 0.76, "below_conduction_band_eV": 1.72, "kind": "hole localised at the defect"}], "formation_energy_with_fermi_level_at_valence_band_top_eV": {"0": 0.8, "-1": 1.56}, "formation_energy_with_fermi_level_in_mid_gap_eV": 0.32, "growth_for_these_energies": {"favours_the_defect": "most", "chemical_potentials_from_elements_at_0_K_eV": {"Al": -2.41, "Ge": -0.78}, "in_equilibrium_with": ["solid Ge₄Se₉ from the Materials Project", "solid Al₂Se₃ from the Materials Project"]}, "unpaired_electrons": {"0": 1, "-1": 0}, "capture_of_a_carrier": {"charge_before": 0, "captures": "electron", "zero_phonon_line_eV": 1.72, "relaxation_energy_eV": 0.32, "mean_phonon_energy_meV": 29, "huang_rhys_factor": null, "classical_barrier_to_nonradiative_capture_eV": 1.51, "emission_peak_if_radiative_eV": 1.4, "emission_width_at_300_K_eV": 0.32}}, "structure": {"cell": {"a": 12.382, "b": 23.671, "c": 7.163}, "sites": [["Ge", "8a", 0, 0, 0], ["Ge", "16b", 0.1235, 0.1383, -0.0163], ["Se", "16b", 0.0484, 0.0746, 0.2051], ["Se", "16b", 0.0579, 0.1288, 0.6748], ["Se", "16b", 0.0866, 0.2306, 0.0891]], "relaxed_in": "r²SCAN+rVV10", "starting_structure": "a calculated one from the Materials Project"}, "ground_state": {"method": "r²SCAN+rVV10", "program": "our DFT code", "energy_above_hull_meV_per_atom": 11, "magnetic_order": "none"}, "notes_on_the_results": {"notes": ["Charges from +1 to −1 were calculated, in a supercell of 54 atoms whose images lie 12.4 Å apart. There, at one mean-value k-point, away from Γ, VASP relaxed eight defect structures with PBEsol, and then, with r²SCAN+rVV10, the best at each charge that the defect held. A relaxation stops, often at its first step in the second functional, once it is predicted to gain under 4 meV more in the first or 8 meV in the second, and that gain is counted. One that runs out of steps may have up to 50 meV left. The size correction (after Kumagai and Oba) uses a static permittivity of 6.5 to 9.6 by axis. Of two sites it is on the one that is lowest at a charge of −1, by 0.03 eV in PBEsol. Its other charges were started only there, and on another site its levels may differ.", "Aligned by the mean electrostatic potential, HSE06's valence-band top lies 0.34 eV below r²SCAN+rVV10's, and its conduction-band bottom 0.31 eV above r²SCAN+rVV10's, whose gap is 1.83 eV with the supercell's settings. Unless it is said below, a deep level stays put while those edges move, so its depth changes by that edge's shift.", "At the level (0/−1) the hole is localised on a single Se (one with 1 Al and 1 Ge neighbours). Its energy is taken from the orbital that it empties, in the distorted cell with that orbital filled, since r²SCAN would spread it out, and moves with the valence-band top from r²SCAN to HSE06. It isn't known whether the defect can turn positive, since no starting structure put a second hole into the first one's distortion.", "At a charge of −1, it has 4 Se at 2.39 Å, where Ge had 4 Se at 2.37 Å. At a charge of 0 the defect has the localised hole. 57% of its orbital is on one Se, with 10% on another Se nearby. The first Se's bond to Ge, of 2.32 Å, lengthens by 0.08 Å, and its bond to Al, of 2.39 Å, lengthens by 0.07 Å.", "At a charge of 0 the defect can capture an electron from the conduction-band bottom, which frees 1.72 eV. The atoms then move, by 6.6 amu^½ Å in mass-weighted distance, and give 0.32 eV to phonons, so the emission peaks at 1.40 eV. Of that relaxation, 0.08 eV is the correction for the cell's size, mostly for the ions' polarisation beyond it. The motion and its forces are only those within the cell. By the forces that set off that motion, the phonons' mean energy is 29 meV, and so the Huang–Rhys factor is 11. That makes the band 0.23 eV wide at half its height in the cold, and 0.32 eV at 300 K. The two states' parabolas cross 1.5 eV up, which is the classical barrier to capture without light. Any error in HSE06's gap passes into these energies. Stiff modes rule the phonons' mean energy, and far softer ones the atoms' motion, so that Huang–Rhys factor can't be trusted. In our tests in GaN, this method's emission peaks were 0.15 to 0.9 eV too low.", "With the Fermi level less than 0.92 eV below the conduction-band bottom its energy is below zero, so it would form until it had pushed the Fermi level back.", "Only the nearest neighbours are listed, so longer bonds may be left out. HSE06 often makes so wide a gap too narrow, by a few tenths of an eV or, in the widest, by over 2 eV, so levels may lie further from one edge or both than is given, and one just inside the true gap may be missed. The edges' error also passes into the formation energies of charged states, and of those with a shallow or localised carrier.", "The remaining notes are on the crystal's structure and ground state.", "The crystal lies 11 meV per atom above another structure of this formula, one from the Materials Project in space group I-42d."]}, "run_times": {"this_property": ["Our DFT code, r²SCAN single point, 2 runs (18 atoms): 23 s (21 k-points) and 60 s (81 k-points) on 4 vCPUs (Intel Xeon 6975P-C).", "Our DFT code, r²SCAN single point with band energies, 5 runs (18 atoms): from 23 s (21 k-points, bands at 10 k-points) to 1.7 min (63 k-points, bands at 4 k-points) on 4 vCPUs, summing to 4.9 min.", "Our DFT code, HSE06 single point with band energies (18 atoms, 21 k-points, bands at 3 k-points): 3.7 min on 16 vCPUs (AMD EPYC).", "Our DFT code, r²SCAN DFPT Γ-point phonons, permittivity and Born charges with their ground state (18 atoms, 32 k-points, further k-points of its own for the field's response): 9.2 min on 4 vCPUs (AMD EPYC).", "pydefect, finite-size charge corrections, 15 runs: 2 to 3 s each on 4 vCPUs, summing to 31 s.", "Its runs, timed or not, include those on the perfect crystal, and any on an element, but not those behind its hull of competing phases."]}}